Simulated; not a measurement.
{"material": "P6₃/mcm Y₅Ge₃(10-10) on P4/mmm CuAu(110)", "family": "joints between two conductors", "design": {"substrate": "CuAu", "film": "Y5Ge3", "fit": 1}, "method": "One abrupt interface between two stoichiometric slabs in vacuum, at 0 K, with the film strained to the substrate. Indices are on the axes of each space group's standard setting. Each crystal was relaxed beforehand in r²SCAN+rVV10 in VASP. The learned potential PET-MAD ranked its faces and endings, and with D3 chose the arrangement, and but for magnetic metals and some other magnets set the film's thinning and inner displacements and each slab's far face, which DFT holds as they are. r²SCAN+rVV10 in our DFT code (PAW, 480 eV, dipole correction) relaxed up to 6 Å on each side of the interface, and the same atoms of each slab alone, for up to three pairs of endings. The values are those of the pair with the highest work of separation less the cost of its two cuts, which is the potential's less what the bare slabs gain in DFT.", "check_against_measurements": {"summary": "The works were compared with published values for 30 pairs. The 6 pairs of solid elements, whose values rest on estimated surface energies, were 0.27 J/m² off (root mean square), but the 24 of a metal on a carbide, nitride or boride, mostly measured as liquid drops and then raised by 28% (the median by which the solid metals' calculated surface energies exceed their liquids' measured surface tensions), were 1.3 J/m² too high on average, and their differences hardly beat predicting none (1.15 against 1.26 J/m²). The work functions of 41 faces, nearly all of elements, were 0.31 eV off, and 0.11 eV too low on average. Works between other compounds, and the distance, are unchecked. About a fifth of the library was added after this comparison: most of its magnets, ordered alloys and semimetals, every crystal of over 24 atoms, and those with Pr, Nd or a noble gas.", "properties": {"work of separation": {"bar": "missed, with an error in a change of 1.18 J/m², against a bar of 0.45 and 1.44 for predicting no change", "least_change_taken_as_resolved": "1.45 J/m²"}, "contact potential": {"bar": "missed, with an error in a change of 0.41 eV, against a bar of 0.30 and 0.82 for predicting no change", "least_change_taken_as_resolved": "0.45 eV"}}}, "warnings": ["Nothing tests how far the two crystals would react in time, or whether this interface could be grown. Other faces, endings or oxygen contents can give very different values."], "caution": "Some of these results are doubtful; see the notes after them.", "substrate": {"formula": "CuAu", "space_group": "P4/mmm", "face": "(110)", "cells_in_the_ending": 1, "outer_planes_before_relaxing": "CuAu, CuAu at 2.0 Å", "on_the_relaxed_bare_face": "each element's outermost atom lies at a depth of 0.0 Å for Au and 0.0 Å for Cu", "bare_work_function_eV": 4.98}, "film": {"formula": "Y5Ge3", "space_group": "P6_3/mcm", "face": "(10-10)", "cells_in_the_ending": 1, "outer_planes_before_relaxing": "Ge₂, Y₂ at 0.4 Å, Y₂ at 1.1 Å, Y₂Ge₂ at 2.9 Å", "on_the_relaxed_bare_face": "each element's outermost atom lies at a depth of 0.0 Å for Ge and 0.5 Å for Y", "note": "The lattice lengths are the unstrained crystal's, and the bare levels the strained film's.", "bare_work_function_eV": 4.29}, "fit": "2 cells of Y₅Ge₃(10-10) on 8 of CuAu(110), with [1-21-3] along [1-1-1], in 112.4 Å² and 160 atoms; the film is strained by +4.6% and −1.2% in the plane and −0.8% along its normal", "values": {"work_of_separation_J_per_m2": 2.86, "shortest_distance_across_A": 2.44, "contact_potential_eV": -0.69}, "standard_errors": {"work_of_separation_J_per_m2": 0.02, "contact_potential_eV": 0.61, "shortest_distance_across_A": 0.05}, "definitions": {"work_of_separation_J_per_m2": "The energy to part the interface into two relaxed slabs, with the film still strained.", "shortest_distance_across_A": "The shortest distance between an atom of the substrate and one of the film.", "contact_potential_eV": "The film's work function less the substrate's, on the bare faces that join.", "standard_errors": "Rough allowances for tied endings, a field in a slab, charge in r²SCAN's bands or a semimetal's gap on the k-mesh. They aren't statistical, and leave out the method's own error."}, "search": ["the learned potential PET-MAD, with D3's dispersion, relaxed 30 placings of 3 pairs of endings, and has a work of separation of 2.92 J/m² for this one", "CuAu ends, before relaxing and in one cell of its face, in CuAu, CuAu at 2.0 Å", "Y₅Ge₃ ends, before relaxing and in one cell of its face, in Ge₂, Y₂ at 0.4 Å, Y₂ at 1.1 Å, Y₂Ge₂ at 2.9 Å", "CuAu's (110) is (100) on the fcc-like axes that are often used for it"], "other_endings": ["in the same DFT with Y₅Ge₃ ending in Y₂, Y₂ at 0.7 Å, Ge₂ at 1.1 Å, Ge₂ at 2.7 Å, which ranks 0.07 J/m² behind: contact potential −1.90 eV and work of separation 2.81 J/m², with a bare work function of 3.08 eV for Y₅Ge₃ and Ge–Cu nearest across (its joined cell's furthest atom, of Au, moved 0.77 Å)", "in the same DFT with Y₅Ge₃ ending in Y₂Ge₂, Y₂ at 1.8 Å, Y₂ at 2.4 Å, Ge₂ at 2.9 Å, which ranks 0.48 J/m² behind: contact potential −1.99 eV and work of separation 2.40 J/m², with a bare work function of 2.99 eV for Y₅Ge₃ and Ge–Cu nearest across (its joined cell's furthest atom, of Au, moved 1.90 Å; less sure, for a rearranged joined cell)", "another pair of endings ties with the first, in this ranking or in the potential's alone, so its values could have come first"], "bonding": "shortest distance across 2.44 Å (Ge–Cu, the film's atom first); contacts within 1.17 times their covalent radii and 0.7 Å of both atoms' shortest: Ge–Cu 7.1 per nm² at 2.44–2.75 Å, Ge–Au 7.1 per nm² at 2.59–2.94 Å, Y–Au 10.7 per nm² at 2.85–3.08 Å, Y–Cu 10.7 per nm² at 2.90–3.23 Å", "structure": {"cell_A": [[-6.854, 8.196, 0.0], [-10.281, -4.098, 0.0], [0.0, 0.0, 38.4]], "symbols": "Cu Au Cu Au Cu Au Cu Au Cu Au Cu Au Cu Au Cu Au Cu Au Cu Au Cu Au Cu Au Cu Au Cu Au Cu Au Cu Au Cu Au Cu Au Cu Au Cu Au Cu Au Cu Au Cu Au Cu Au Cu Au Cu Au Cu Au Cu Au Cu Au Cu Au Cu Au Cu Au Cu Au Cu Au Cu Au Cu Au Cu Au Cu Au Cu Au Cu Au Cu Au Cu Au Cu Au Cu Au Cu Au Cu Au Cu Au Cu Au Ge Ge Y Y Y Y Y Y Ge Ge Y Y Y Y Ge Ge Ge Ge Y Y Y Y Y Y Ge Ge Y Y Y Y Ge Ge Ge Ge Y Y Y Y Y Y Ge Ge Y Y Y Y Ge Ge Ge Ge Y Y Y Y Y Y Ge Ge Y Y Y Y Ge Ge", "substrate_atoms": 96, "positions_from_the_learned_potential_A": [[-6.86, -2.05, 6.81], [-12.0, 4.09, 6.72], [-13.71, 4.1, 8.76], [-12.0, 6.15, 8.81], [-6.85, -2.05, 10.84], [-11.99, 4.1, 10.83], [-13.71, 4.06, 12.84], [-5.19, -2.05, 12.87], [-6.86, -2.04, 15.03], [-12.02, 4.08, 14.87], [-13.71, 4.25, 16.89], [-11.8, 6.12, 17.08], [-10.28, 2.04, 6.81], [-8.57, -0.0, 6.72], [-10.28, -0.0, 8.76], [-8.57, 2.05, 8.81], [-10.28, 2.05, 10.84], [-8.57, -0.0, 10.83], [-10.28, -0.02, 12.88], [-8.6, 2.07, 12.88], [-10.28, 2.06, 15.02], [-8.54, 0.03, 14.87], [-10.15, 0.26, 16.88], [-8.36, 2.27, 17.19], [-10.28, 6.14, 6.81], [-8.57, 4.09, 6.72], [-10.28, 4.1, 8.76], [-8.57, 6.15, 8.81], [-10.28, 6.14, 10.84], [-8.57, 4.1, 10.83], [-10.28, 4.12, 12.88], [-8.55, 6.14, 12.87], [-10.32, 6.15, 14.87], [-8.58, 4.12, 14.95], [-10.41, 3.86, 16.88], [-8.68, 6.31, 16.9], [-6.86, 2.04, 6.81], [-5.14, -0.0, 6.72], [-6.86, -0.0, 8.76], [-5.14, 2.05, 8.81], [-6.85, 2.05, 10.84], [-5.14, -0.0, 10.83], [-6.85, 0.04, 12.85], [-5.13, 2.06, 12.87], [-6.89, 2.08, 14.88], [-5.17, -0.01, 14.9], [-6.85, -0.14, 16.89], [-5.41, 2.05, 17.0], [-6.86, 6.14, 6.81], [-5.14, 4.09, 6.72], [-6.86, 4.1, 8.76], [-5.14, 6.15, 8.81], [-6.85, 6.14, 10.84], [-5.14, 4.1, 10.83], [-6.86, 4.09, 12.9], [-5.15, 6.13, 12.87], [-6.82, 6.16, 14.93], [-5.14, 4.1, 14.94], [-6.84, 4.38, 16.98], [-15.14, 2.06, 17.0], [-3.43, 2.04, 6.81], [-1.72, -0.0, 6.72], [-3.43, -0.0, 8.76], [-1.71, 2.05, 8.81], [-3.43, 2.05, 10.84], [-1.71, -0.0, 10.83], [-3.45, -0.01, 12.86], [-1.72, 2.05, 12.86], [-3.45, 2.04, 14.93], [-1.71, 0.0, 14.83], [-3.56, 0.13, 16.98], [-11.86, -2.21, 16.9], [-13.71, 2.04, 6.81], [-12.0, -0.0, 6.72], [-3.43, 4.1, 8.76], [-12.0, 2.05, 8.81], [-13.71, 2.05, 10.84], [-11.99, -0.0, 10.83], [-13.7, 0.01, 12.9], [-11.96, 2.03, 12.88], [-13.67, 2.02, 14.88], [-11.97, -0.02, 14.95], [-3.43, 3.83, 16.98], [-12.2, 1.85, 17.19], [-10.28, -2.05, 6.81], [-15.42, 4.09, 6.72], [-6.86, 8.19, 8.76], [-8.57, -2.05, 8.81], [-10.28, -2.05, 10.84], [-15.42, 4.1, 10.83], [-10.26, -4.08, 12.86], [-8.52, -2.05, 12.87], [-10.23, -2.05, 14.87], [-15.38, 4.11, 14.9], [-16.98, 3.98, 16.99], [-8.76, -2.0, 17.09], [-4.01, -1.18, 31.67], [-7.97, 3.26, 31.68], [-6.84, -2.05, 31.23], [-6.0, 1.03, 31.24], [-10.8, 3.85, 30.86], [-8.05, 6.36, 30.87], [-4.22, -1.04, 28.88], [-7.77, 3.08, 28.88], [-5.72, 5.91, 28.9], [-13.12, 4.34, 28.9], [-7.96, 6.42, 27.12], [-10.88, 3.83, 27.12], [-5.14, 4.1, 26.5], [-14.56, 3.07, 26.5], [-8.18, 3.19, 26.05], [-3.8, -1.14, 26.04], [-6.36, 6.04, 24.49], [-12.47, 4.22, 24.49], [-9.41, 5.12, 24.03], [-1.71, 0.0, 24.03], [-6.6, 2.79, 23.42], [-5.38, -0.74, 23.41], [-6.8, 6.09, 21.67], [-12.08, 4.17, 21.66], [-10.0, 6.93, 21.62], [-8.83, 3.35, 21.67], [-5.34, -0.6, 19.57], [-6.62, 2.83, 19.62], [-9.47, 5.1, 19.33], [-1.71, 0.0, 19.31], [-12.3, 4.18, 18.87], [-6.58, 6.01, 18.91], [-12.58, 0.87, 31.67], [-9.68, -2.89, 31.68], [-5.13, 4.1, 31.23], [-14.56, 3.08, 31.24], [-2.24, 1.8, 30.86], [-9.76, 0.22, 30.87], [-12.79, 1.01, 28.88], [-9.48, -3.06, 28.88], [-7.43, -0.24, 28.9], [-4.55, 2.29, 28.9], [-9.67, 0.27, 27.12], [-2.32, 1.78, 27.12], [-6.85, -2.05, 26.5], [-5.99, 1.02, 26.5], [-9.89, -2.96, 26.05], [-12.36, 0.91, 26.04], [-8.08, -0.11, 24.49], [-3.9, 2.17, 24.49], [-11.13, -1.03, 24.03], [-10.27, 2.05, 24.03], [-15.17, 4.84, 23.41], [-13.96, 1.3, 23.42], [-8.48, -0.08, 21.66], [-3.47, 2.1, 21.67], [-11.72, 0.76, 21.67], [-10.55, -2.83, 21.63], [-13.93, 1.25, 19.62], [-15.21, 4.69, 19.57], [-11.07, -1.0, 19.34], [-10.28, 2.05, 19.43], [-3.68, 2.19, 18.91], [-8.25, -0.06, 18.87]], "relaxed_positions_A": [[-6.86, -2.05, 6.81], [-12.0, 4.09, 6.72], [-13.71, 4.1, 8.76], [-12.0, 6.15, 8.81], [-6.85, -2.05, 10.84], [-11.99, 4.1, 10.83], [-13.7, 4.03, 12.85], [-5.22, -2.05, 12.88], [-6.85, -2.05, 15.05], [-12.0, 4.08, 14.89], [-13.72, 4.27, 16.91], [-11.76, 6.11, 17.05], [-10.28, 2.04, 6.81], [-8.57, -0.0, 6.72], [-10.28, -0.0, 8.76], [-8.57, 2.05, 8.81], [-10.28, 2.05, 10.84], [-8.57, -0.0, 10.83], [-10.27, -0.05, 12.87], [-8.63, 2.07, 12.88], [-10.28, 2.05, 15.01], [-8.57, 0.02, 14.89], [-10.19, 0.29, 16.93], [-8.32, 2.22, 17.2], [-10.28, 6.14, 6.81], [-8.57, 4.09, 6.72], [-10.28, 4.1, 8.76], [-8.57, 6.15, 8.81], [-10.28, 6.14, 10.84], [-8.57, 4.1, 10.83], [-10.29, 4.15, 12.87], [-8.52, 6.14, 12.86], [-10.31, 6.15, 14.81], [-8.61, 4.12, 14.95], [-10.37, 3.82, 16.92], [-8.73, 6.33, 16.89], [-6.86, 2.04, 6.81], [-5.14, -0.0, 6.72], [-6.86, -0.0, 8.76], [-5.14, 2.05, 8.81], [-6.85, 2.05, 10.84], [-5.14, -0.0, 10.83], [-6.86, 0.06, 12.85], [-5.11, 2.06, 12.88], [-6.9, 2.08, 14.85], [-5.17, -0.01, 14.9], [-6.84, -0.16, 16.91], [-5.43, 2.06, 16.98], [-6.86, 6.14, 6.81], [-5.14, 4.09, 6.72], [-6.86, 4.1, 8.76], [-5.14, 6.15, 8.81], [-6.85, 6.14, 10.84], [-5.14, 4.1, 10.83], [-6.86, 4.07, 12.9], [-5.17, 6.13, 12.88], [-6.84, 6.16, 14.96], [-5.14, 4.1, 14.95], [-6.89, 4.39, 17.0], [-15.12, 2.04, 16.98], [-3.43, 2.04, 6.81], [-1.72, -0.0, 6.72], [-3.43, -0.0, 8.76], [-1.71, 2.05, 8.81], [-3.43, 2.05, 10.84], [-1.71, -0.0, 10.83], [-3.45, -0.04, 12.86], [-1.76, 2.06, 12.86], [-3.44, 2.04, 14.96], [-1.71, 0.0, 14.82], [-3.58, 0.16, 17.01], [-11.82, -2.23, 16.89], [-13.71, 2.04, 6.81], [-12.0, -0.0, 6.72], [-3.43, 4.1, 8.76], [-12.0, 2.05, 8.81], [-13.71, 2.05, 10.84], [-11.99, -0.0, 10.83], [-13.7, 0.03, 12.9], [-11.93, 2.03, 12.88], [-13.66, 2.02, 14.85], [-11.95, -0.02, 14.95], [-3.39, 3.81, 17.0], [-12.23, 1.88, 17.19], [-10.28, -2.05, 6.81], [-15.42, 4.09, 6.72], [-6.86, 8.19, 8.76], [-8.57, -2.05, 8.81], [-10.28, -2.05, 10.84], [-15.42, 4.1, 10.83], [-10.25, -4.06, 12.86], [-8.48, -2.05, 12.88], [-10.25, -2.06, 14.81], [-15.38, 4.11, 14.9], [-16.98, 3.95, 17.01], [-8.8, -2.01, 17.05], [-4.01, -1.18, 31.68], [-7.97, 3.26, 31.68], [-6.85, -2.05, 31.23], [-6.0, 1.03, 31.24], [-10.81, 3.85, 30.86], [-8.05, 6.36, 30.87], [-4.23, -1.04, 28.88], [-7.78, 3.09, 28.88], [-5.72, 5.91, 28.9], [-13.12, 4.35, 28.9], [-7.96, 6.42, 27.12], [-10.89, 3.83, 27.12], [-5.14, 4.1, 26.5], [-14.56, 3.07, 26.5], [-8.18, 3.19, 26.05], [-3.8, -1.14, 26.05], [-6.37, 6.04, 24.49], [-12.47, 4.22, 24.49], [-9.42, 5.12, 24.03], [-1.71, 0.0, 24.03], [-6.6, 2.81, 23.41], [-5.37, -0.75, 23.41], [-6.78, 6.12, 21.65], [-12.1, 4.17, 21.65], [-10.0, 6.93, 21.63], [-8.84, 3.34, 21.67], [-5.37, -0.63, 19.58], [-6.6, 2.83, 19.64], [-9.44, 5.09, 19.36], [-1.71, 0.0, 19.33], [-12.25, 4.19, 18.85], [-6.6, 6.04, 18.88], [-12.58, 0.87, 31.68], [-9.69, -2.89, 31.68], [-5.13, 4.1, 31.23], [-14.57, 3.08, 31.24], [-2.24, 1.8, 30.86], [-9.76, 0.22, 30.87], [-12.8, 1.01, 28.88], [-9.49, -3.06, 28.88], [-7.44, -0.24, 28.9], [-4.56, 2.3, 28.9], [-9.67, 0.27, 27.12], [-2.32, 1.78, 27.12], [-6.85, -2.05, 26.5], [-5.99, 1.03, 26.5], [-9.9, -2.96, 26.05], [-12.37, 0.91, 26.05], [-8.08, -0.11, 24.49], [-3.9, 2.17, 24.49], [-11.13, -1.02, 24.03], [-10.28, 2.05, 24.03], [-15.18, 4.85, 23.41], [-13.96, 1.29, 23.41], [-8.45, -0.07, 21.65], [-3.5, 2.09, 21.65], [-11.72, 0.77, 21.67], [-10.55, -2.83, 21.63], [-13.95, 1.27, 19.64], [-15.18, 4.73, 19.58], [-11.11, -0.99, 19.36], [-10.28, 2.05, 19.45], [-3.67, 2.17, 18.88], [-8.31, -0.08, 18.85]], "largest_force_eV_per_A": 0.02}, "notes_on_the_results": {"warnings": ["The calculated cell of CuAu differs in shape from its measured one by over 5%, so the fit and the strains may not be the real crystal's."]}, "run_times": ["structure search with the learned potential PET-MAD and D3 (160 atoms): 185 s on 16 vCPUs (Intel Xeon).", "r²SCAN+rVV10 relaxation of a slab in our DFT code, 7 runs (64 to 160 atoms): 80 to 1,304 s each on 16 vCPUs (Intel Xeon).", "r²SCAN+rVV10 single point of a slab in our DFT code, 3 runs (160 atoms): 382 to 519 s each on 60 vCPUs (AMD EPYC, Intel Xeon).", "r²SCAN+rVV10 single point of a slab in our DFT code, 4 runs (64 to 96 atoms): 122 to 205 s each on 16 vCPUs (AMD EPYC, Intel Xeon)."]}